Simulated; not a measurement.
{"series": "C at the asymmetric 52.2° boundary (3 -4 0)/(2 -11 10) (Σ75) of RuAl (CsCl type)", "what_changes": "the coverage", "about": "These values are gathered from the members' own records, and the series may have further members that aren't given here. A pair of members is compared in the methods that have both. The methods disagree on it if two put it in opposite orders, each by more than any stated margin, and it's otherwise too close to tell if one is within that margin. Signs are counted likewise. A percentage is null where the mean size is within the margin. Agreement between methods doesn't show that they're right.", "quantities": [{"quantity": "the added specific resistance at 300 K, in fΩ m²", "methods_and_checks": ["Plane-wave DFT, of one flat boundary in a small repeat, which r²SCAN relaxed from learned potentials' proposals. Clean, it has about 1.3 fΩ m² in r²SCAN. A resistance is from the Landauer transmission, and leaves out the perfect crystals' ballistic one. We found no usable measurement of what a known amount of an impurity adds to a boundary's resistance. On elemental metals' clean boundaries this method missed its lab check, as in earlier studies, since real polycrystals resisted up to several times as much. These energies haven't been compared with measurements."], "members": [{"member": "1.5 per nm²", "r²SCAN": 0.184, "PBEsol": 0.178, "LAK": 0.189}, {"member": "3.0 per nm²", "note": "The host has changed its form, which the added resistance includes. With the guests taken out again, r²SCAN relaxes it to 0.40 eV a repeat above the clean form, where it has 1.62 fΩ m² against the clean form's 1.34.", "r²SCAN": 0.59, "PBEsol": 0.57, "LAK": 0.63}, {"member": "4.5 per nm²", "note": "The host has changed its form, which the added resistance includes. With the guests taken out again, r²SCAN relaxes it to 0.41 eV a repeat above the clean form, where it has 1.31 fΩ m² against the clean form's 1.34. Fewer than two of the independent searches ended on a form that r²SCAN puts within 0.03 J/m² of this one, so a lower one may well exist.", "r²SCAN": 0.58, "PBEsol": 0.56, "LAK": 0.61}], "agreement": {"margin": 0.02, "all methods": {"on_each_member's_sign": {"agree": 3, "disagree": 0}, "on_each_pair's_order": {"agree": 2, "disagree": 0, "too_close_to_tell": 1}}, "PBEsol against r²SCAN": {"on_each_member's_sign": {"agree": 3, "disagree": 0}, "on_each_pair's_order": {"agree": 2, "disagree": 0, "too_close_to_tell": 1}, "mean_difference": -0.0153, "mean_absolute_difference_as_percent_of_the_mean_size": 3.4, "mean_absolute_difference_in_changes_between_members_as_percent_of_their_mean_size": 3.4}, "LAK against r²SCAN": {"on_each_member's_sign": {"agree": 3, "disagree": 0}, "on_each_pair's_order": {"agree": 2, "disagree": 0, "too_close_to_tell": 1}, "mean_difference": 0.025, "mean_absolute_difference_as_percent_of_the_mean_size": 5.5, "mean_absolute_difference_in_changes_between_members_as_percent_of_their_mean_size": 8.6}}}, {"quantity": "the segregation energy from the bulk, in eV for each guest, which favours the boundary if negative", "methods_and_checks": ["Plane-wave DFT, of one flat boundary in a small repeat, which r²SCAN relaxed from learned potentials' proposals. Clean, it has about 1.3 fΩ m² in r²SCAN. A resistance is from the Landauer transmission, and leaves out the perfect crystals' ballistic one. We found no usable measurement of what a known amount of an impurity adds to a boundary's resistance. On elemental metals' clean boundaries this method missed its lab check, as in earlier studies, since real polycrystals resisted up to several times as much. These energies haven't been compared with measurements."], "members": [{"member": "1.5 per nm²", "r²SCAN": -1.5, "PBEsol": -1.45, "RPBE": -1.39}, {"member": "3.0 per nm²", "note": "The host has changed its form, which the added resistance includes. With the guests taken out again, r²SCAN relaxes it to 0.40 eV a repeat above the clean form, where it has 1.62 fΩ m² against the clean form's 1.34.", "r²SCAN": -1.37, "PBEsol": -1.33, "RPBE": -1.26}, {"member": "4.5 per nm²", "note": "The host has changed its form, which the added resistance includes. With the guests taken out again, r²SCAN relaxes it to 0.41 eV a repeat above the clean form, where it has 1.31 fΩ m² against the clean form's 1.34. Fewer than two of the independent searches ended on a form that r²SCAN puts within 0.03 J/m² of this one, so a lower one may well exist.", "r²SCAN": -1.23, "PBEsol": -1.26, "RPBE": -1.16}], "agreement": {"margin": 0.1, "all methods": {"on_each_member's_sign": {"agree": 3, "disagree": 0}, "on_each_pair's_order": {"agree": 2, "disagree": 0, "too_close_to_tell": 1}}, "PBEsol against r²SCAN": {"on_each_member's_sign": {"agree": 3, "disagree": 0}, "on_each_pair's_order": {"agree": 2, "disagree": 0, "too_close_to_tell": 1}, "mean_difference": 0.02, "mean_absolute_difference_as_percent_of_the_mean_size": 2.9, "mean_absolute_difference_in_changes_between_members_as_percent_of_their_mean_size": 29.6}, "RPBE against r²SCAN": {"on_each_member's_sign": {"agree": 3, "disagree": 0}, "on_each_pair's_order": {"agree": 2, "disagree": 0, "too_close_to_tell": 1}, "mean_difference": 0.0967, "mean_absolute_difference_as_percent_of_the_mean_size": 7.1, "mean_absolute_difference_in_changes_between_members_as_percent_of_their_mean_size": 14.8}}}]}